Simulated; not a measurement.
{"formula": "Rb2NaGaO3", "space_group": "C2/m", "property": "effective masses", "method": {"name": "r²SCAN without spin–orbit coupling or phonons, as the bare bands' conductivity masses, averaged over each edge's carriers at 300 K", "program": "The DFT code and BoltzTraP2 26.3.1", "known_error": "We have no test on bands as narrow as its holes', whose masses depend strongly on the functional, and whose real carriers often hop as small polarons, while in our tests the electrons' masses of 12 semiconductors were 8% off HSE06's."}, "notes": ["A carrier's mass is the harmonic mean over directions.", "The distance to the next band is the least at one k-point, among the states within 0.1 eV of the edge.", "A density-of-states mass gives the effective density of states at 300 K, and can lie under the conductivity mass where a band isn't parabolic.", "The remaining notes are on the crystal's structure and ground state.", "The gap in r²SCAN is typically 20 to 30% too narrow, by our tests."], "structure": {"cell": {"a": 6.323, "b": 10.705, "c": 7.508, "beta": 106.47}, "sites": [["Rb", "4g", 0, 0.2107, 0], ["Rb", "4i", 0.1548, 0, 0.3501], ["Na", "4h", 0, 0.2608, 0.5], ["Ga", "4i", 0.3864, 0, 0.8147], ["O", "4i", 0.3083, 0, 0.0437], ["O", "8j", 0.2064, 0.3581, 0.3221]], "relaxed_in": "r²SCAN", "starting_structure": "a calculated one, made by putting other elements into a structure from the Materials Project or the Crystallography Open Database and relaxing it with the learned potential PET-OMat"}, "values": {"electron_mass_mₑ": 0.39, "electron_masses_by_direction_mₑ": {"at 9° from c": 0.41, "across that direction": 0.38}, "electron_density_of_states_mass_mₑ": 0.38, "effective_density_of_conduction_states_at_300_K_per_cm3": 6e+18, "conduction_bottom_at": "Γ", "distance_to_the_next_conduction_band_eV": 2.37, "hole_mass_mₑ": 11, "hole_masses_by_direction_mₑ": {"at 14° from the normal to the ab plane": 7.3, "along b": 11, "at 14° from a": 24}, "hole_density_of_states_mass_mₑ": 8.6, "effective_density_of_valence_states_at_300_K_per_cm3": 6.3e+20, "valence_top_at": "Γ", "distance_to_the_next_valence_band_eV": 0.04}, "ground_state": {"method": "r²SCAN", "program": "dft", "energy_above_hull_meV_per_atom": 8, "magnetic_order": "none"}, "run_times": {"this_property": ["r²SCAN single point with band energies, 5 runs (14 atoms, 45 k-points): from 5 s (bands at 129 k-points) to 30 s (bands at 157 k-points) on 16 vCPUs, summing to 90 s.", "r²SCAN single point with band energies (14 atoms, 45 k-points, bands at 32 k-points): 14 s on 4 vCPUs (Intel Xeon).", "BoltzTraP2, band interpolation and Boltzmann transport (14 atoms, 10 bands, 370 irreducible k-points): 34 s on 4 vCPUs (AMD EPYC).", "Together these used 27 vCPU-minutes."]}}